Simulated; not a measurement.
{"formula": "La5YN6", "space_group": "C2/m", "property": "band gap", "method": {"name": "HSE06, without phonons or spin–orbit coupling, but for the values that name the coupling", "program": "dft"}, "notes": ["The change that spin–orbit coupling makes to the gap is from HSE06 made self-consistent with it.", "In our tests on 16 gaps under 4 eV, HSE06 with the coupling was 0.2 eV narrower than measured on average, and it can be 1 eV narrower in an ionic crystal.", "Coordinates of k are in the reciprocal axes of the conventional cell."], "structure": {"cell": {"a": 6.42, "b": 11.121, "c": 6.408, "beta": 109.45}, "sites": [["La", "2a", 0, 0, 0], ["La", "4g", 0, 0.3361, 0], ["La", "4h", 0, 0.1673, 0.5], ["Y", "2d", 0, 0.5, 0.5], ["N", "4i", 0.2609, 0, 0.7464], ["N", "8j", 0.2417, 0.3397, 0.7436]], "relaxed_in": "r²SCAN", "starting_structure": "a calculated one from the Alexandria database"}, "values": {"band_gap_eV": 0.82, "gap_type": "direct", "valence_top_at": "zone-boundary point k = (0.5, 0.5, −0.5)", "conduction_bottom_at": "zone-boundary point k = (0.5, 0.5, −0.5)", "least_direct_gap_eV": 0.82, "band_gap_with_spin_orbit_eV": 0.74, "valence_top_with_spin_orbit_at": "zone-boundary point k = (0, 1, 0)", "conduction_bottom_with_spin_orbit_at": "zone-boundary point k = (0, 1, 0)", "least_direct_gap_with_spin_orbit_eV": 0.74}, "ground_state": {"method": "r²SCAN", "program": "dft", "energy_above_hull_meV_per_atom": 36, "band_gap_eV": 0.31, "magnetic_order": "none"}, "notes_on_the_results": {"notes": ["The conduction bands are as low at the zone-boundary point k = (0, 1, 0), to within 0.01 eV."], "on_the_method": {"known_error": "In our tests on 27 semiconductors to which it gave under 1 eV, HSE06 missed the measured gap by 0.2 eV on average."}}, "run_times": {"this_property": ["HSE06 single point with band energies, 2 runs (12 atoms): 22 s (36 k-points, bands at 1 k-point) and 30 s (80 k-points, bands at 2 k-points) on 16 vCPUs (AMD EPYC).", "r²SCAN+SOC single point with band energies (12 atoms, 4×4×4 k-mesh, with a search for the band edges over many further k-points): 17 s on 16 vCPUs (AMD EPYC).", "HSE06+SOC single point (12 atoms, 36 k-points): 90 s on 16 vCPUs (AMD EPYC).", "HSE06+SOC single point with band energies (12 atoms, 36 k-points, bands at 5 k-points): 5.7 min on 16 vCPUs (Intel Xeon).", "Together these used 2.2 vCPU-hours."]}}